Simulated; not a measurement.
{"formula": "ScZrRhIr", "space_group": "F-43m", "property": "plasma frequency and Fermi velocity", "method": {"name": "r²SCAN", "program": "The DFT code and BoltzTraP2 26.3.1", "known_error": "In our tests on 28 metals, its plasma frequencies missed the measured ones by 13% in the median and were mostly too high, most of all in the magnets Fe and FeSn, at 1.7 and 2.6 times the measured."}, "notes": ["BoltzTraP2 interpolated the bands from 104 irreducible k-points. The sums over the Fermi surface are at 300 K, without spin–orbit coupling. The plasma frequency is Drude's, unscreened. All electrons are taken to have one mean free path λ, which isn't calculated. Correlations that make electrons heavier are left out."], "values": {"plasma_frequency_eV": 5.41, "rms_fermi_velocity_1e5_m_per_s": 5.64, "resistivity_times_mean_free_path_1e-16_ohm_m2": 9.91}, "structure": {"cell": {"a": 6.506}, "sites": [["Sc", "4a", 0, 0, 0], ["Zr", "4b", 0.5, 0.5, 0.5], ["Rh", "4c", 0.25, 0.25, 0.25], ["Ir", "4d", 0.75, 0.75, 0.75]], "relaxed_in": "r²SCAN", "starting_structure": "a calculated one from the Alexandria database"}, "ground_state": {"method": "r²SCAN", "program": "dft", "energy_above_hull_meV_per_atom": 34, "magnetic_order": "none"}, "notes_on_the_results": {"notes": ["On their own k-mesh, these sums have 0.61 states per eV and atom at the Fermi level."]}, "run_times": {"this_property": ["r²SCAN single point with band energies, 3 runs (4 atoms, 9×9×9 k-mesh): from 7 s (bands at 45 k-points) to 17 s (bands at 320 k-points) on 4 vCPUs (AMD EPYC), summing to 34 s.", "BoltzTraP2, band interpolation and Boltzmann transport, 2 runs (4 atoms, 4 bands): 6 s (45 irreducible k-points) and 6 s (104 irreducible k-points) on 4 vCPUs (AMD EPYC).", "Together these used 3.1 vCPU-minutes."]}}